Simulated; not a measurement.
{"formula": "Cs2KFeF6", "space_group": "Fm-3m", "property": "infrared spectrum", "method": {"name": "r²SCAN+U (U = 2.5 eV on Fe), from the harmonic vibrations at Γ and the Born charges, with those charges from Berry phases, and with the electronic permittivity in HSE06", "program": "dft", "known_error": "In our tests of r²SCAN on 200 measured infrared and Raman lines of 41 crystals, half of the frequencies were within 1.6% and nine in ten within 7%, soft ones worst, but no intensity was compared with a measurement; none of those tests was on a magnet."}, "notes": ["In our tests HSE06's electronic permittivity was 5% below the measured one in MnO, and 7 to 25% below PBEsol+U's in four oxides.", "By symmetry, the optical modes are A1g + Eg + 2T2g, seen in Raman spectra alone; 4T1u, seen in infrared spectra alone; and T1g + T2u, seen in neither.", "Only a few kinds of bond are examined in naming a mode's motion, so it may also stretch others.", "The lines are at their harmonic, transverse frequencies. Stability away from Γ wasn't calculated. Intensities are areas, averaged over directions and for a mole of the formula as it's written. A relative one has the largest as 100, and is null where symmetry forbids the line. Only the main shares of the kinetic energy are given.", "The remaining notes are on the crystal's structure and ground state.", "In our tests on five chlorides and bromides, the gap in r²SCAN with a U was up to 1.5 eV too narrow. We have tested no fluoride, whose gap may be several eV too narrow.", "r²SCAN+U can choose the wrong magnetic order, or give one to a crystal that really has none."], "caution": "The crystal's structure or ground state is in some doubt; see the notes after the results.", "structure": {"cell": {"a": 9.044}, "sites": [["Cs", "8c", 0.25, 0.25, 0.25], ["K", "4a", 0, 0, 0], ["Fe", "4b", 0.5, 0.5, 0.5], ["F", "24e", 0.2844, 0, 0]], "relaxed_in": "r²SCAN+U (U = 2.5 eV on Fe)", "starting_structure": "a calculated one from the Materials Project"}, "values": {"infrared_active_lines": 4, "strongest_line_cm-1": 450, "its_intensity_km_per_mol": 1286, "total_intensity_km_per_mol": 2120, "highest_polar_longitudinal_frequency_cm-1": 514, "lines": [{"frequency_cm-1": 65, "symmetry": "T2g", "relative_intensity": null, "raman_active": true, "kinetic_energy": "Cs 100%"}, {"frequency_cm-1": 71, "symmetry": "T1g", "relative_intensity": null, "raman_active": false, "kinetic_energy": "F 100%", "motion": "turns FeF₆ groups"}, {"frequency_cm-1": 84, "symmetry": "T1u", "relative_intensity": 16, "raman_active": false, "kinetic_energy": "Cs 44%, F 33%"}, {"frequency_cm-1": 151, "symmetry": "T2u", "relative_intensity": null, "raman_active": false, "kinetic_energy": "F 100%", "motion": "bends FeF₆ groups"}, {"frequency_cm-1": 163, "symmetry": "T1u", "relative_intensity": 33, "raman_active": false, "kinetic_energy": "K 76%, F 24%"}, {"frequency_cm-1": 235, "symmetry": "T2g", "relative_intensity": null, "raman_active": true, "kinetic_energy": "F 100%", "motion": "bends FeF₆ groups"}, {"frequency_cm-1": 263, "symmetry": "T1u", "relative_intensity": 16, "raman_active": false, "kinetic_energy": "F 53%, Fe 40%", "motion": "bends FeF₆ groups"}, {"frequency_cm-1": 368, "symmetry": "Eg", "relative_intensity": null, "raman_active": true, "kinetic_energy": "F 100%", "motion": "stretches Fe–F antisymmetrically"}, {"frequency_cm-1": 450, "symmetry": "T1u", "relative_intensity": 100, "raman_active": false, "kinetic_energy": "F 66%, Fe 34%", "motion": "stretches Fe–F antisymmetrically"}, {"frequency_cm-1": 514, "symmetry": "A1g", "relative_intensity": null, "raman_active": true, "kinetic_energy": "F 100%", "motion": "stretches Fe–F symmetrically"}]}, "ground_state": {"method": "r²SCAN+U", "program": "dft", "energy_above_hull_meV_per_atom": 0, "magnetic_order": "ferromagnetic", "kind_of_order_is_decided_in_this_method": false}, "notes_on_the_results": {"notes": ["The Born charges, as means over directions and each element's atoms, are 1.33 for Cs, 1.30 for K, 3.15 for Fe and −1.18 for F. A line's dipole needn't follow from the mean Born charges, since their principal values run from −1.65 to −0.95 for F. A flat surface's strongest phonon polariton, at which the permittivity is −1, lies at 493 cm⁻¹.", "The remaining notes are on the crystal's structure and ground state.", "The magnetic order is undecided, since the lowest states are too close to rank with confidence.", "The gap depends on the order: in r²SCAN+U and on the same k-points, another state, with opposed spins and no net moment, has a gap that is 0.09 eV wider."]}, "run_times": {"this_property": ["r²SCAN+U finite-difference Γ-point phonons with their ground state (10 atoms, 4×4×4 k-mesh, spin-polarised): 32 s on 16 vCPUs (AMD EPYC).", "r²SCAN+U single point with Berry-phase polarisation, 7 runs (10 atoms, 4×4×4 k-mesh, spin-polarised): 9 to 18 s each on 4 vCPUs (AMD EPYC), summing to 96 s.", "HSE06 single point (10 atoms, 16 k-points, spin-polarised): 8 s on 16 vCPUs (AMD EPYC).", "HSE06 DFPT permittivity and Born charges with their ground state (10 atoms, 16 k-points, further k-points of its own for the field's response, spin-polarised): 66 s on 16 vCPUs (AMD EPYC).", "Together these used 35 vCPU-minutes."]}}